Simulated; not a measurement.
{"formula": "KCdF3", "space_group": "Pm-3m", "property": "large polarons", "method": {"name": "r²SCAN, by Fröhlich's model and Feynman's solution of it, from the band masses, the Born charges and the vibrations at Γ", "program": "dft", "known_error": "In our tests on six simple semiconductors and halides, the electrons' coupling lay within 20% of the value that follows from measurements in five (listed by Devreese, arXiv:cond-mat/0004497) and was half of it in CuCl (whose measured phonon we took from memory), and holes, edges of d or f bands and compounds of Pb, Bi or Po weren't tested."}, "notes": ["Masses are in electron masses, at the polar phonons' energy from each band edge, and α is the Fröhlich coupling. The model leaves out short-range forces, which can trap a carrier whatever its α.", "The remaining notes are on the crystal's structure and ground state.", "A real form can lie above another if it is made at high pressure or temperature. DFT can also misrank two forms, as r²SCAN puts rutile above anatase, and hcp Co above bcc.", "The gap of a halide in r²SCAN is typically 25 to 35% too narrow, by our tests."], "caution": "Some of these results are doubtful; see the notes after them.", "values": {"electron_frohlich_coupling": null, "electron_polaron_binding_meV": null, "electron_polaron_mass_m_e": null, "hole_frohlich_coupling": null, "hole_polaron_binding_meV": null, "hole_polaron_mass_m_e": null, "mean_longitudinal_polar_phonon_meV": null}, "structure": {"cell": {"a": 4.386}, "sites": [["K", "1a", 0, 0, 0], ["Cd", "1b", 0.5, 0.5, 0.5], ["F", "3c", 0, 0.5, 0.5]], "relaxed_in": "r²SCAN", "starting_structure": "a calculated one from the Materials Project"}, "ground_state": {"method": "r²SCAN", "program": "dft", "energy_above_hull_meV_per_atom": 27, "magnetic_order": "none"}, "notes_on_the_results": {"notes": ["A vibration at Γ is too near zero to tell whether the crystal would distort. It lies at 21i cm⁻¹, and its kinetic energy is 64% K and 35% F.", "ε∞ is 2.20. What follows is for the undistorted crystal, and leaves out any vibration that stays imaginary with the long wave's own field. By the others, 1/ε∞ − 1/ε₀, as a mean over directions, is 0.462, which is over 1/ε∞, as it can be only in an unstable crystal. The longitudinal polar modes that screen most lie between 12 and 62 meV. One mean stands for them only roughly. Of all this, only ε∞ counts as a value.", "Electrons, at Γ: the conductivity mass is 0.47, and α uses ⟨√m⟩² = 0.47. Summed over the polar modes, α is 7.43, and with a mean phonon of 27 meV the length √(ħ/2mω) is 17.4 Å. The polaron is bound by 234 meV, and its mass is 9.5. The polaron's binding and mass are unsure, since so strongly coupled a carrier may well trap itself and hop, which a large polaron's model doesn't describe. None of these numbers for the electrons counts as a value, since the crystal may distort.", "Holes, at R: the conductivity mass is 1.0, and α uses ⟨√m⟩² = 1.6, over 2 bands. Summed over the polar modes, α is 13.88, and with a mean phonon of 27 meV the length √(ħ/2mω) is 9.3 Å. The polaron is bound by 621 meV, and its mass is 1100. With the band's anisotropy, the coupling is taken to add to the polaron's mass as α = 15.97 would in a round band. The bands' mixing, which is left out, would make the polaron heavier. By direction and band, the masses run from about 0.48 to 22 or more, so one mass stands for them only roughly. The polaron's binding and mass are unsure, since so strongly coupled a carrier may well trap itself and hop, which a large polaron's model doesn't describe. At 0.72 Å⁻¹ from this edge the band is still within 0.01 eV of it, where even the heaviest fitted mass would put it 0.09 eV away. So the band is flatter along that way than the model takes it to be, or has another valley there, and these carriers' values are rough. None of these numbers for the holes counts as a value, since the crystal may distort.", "The remaining notes are on the crystal's structure and ground state.", "The crystal lies 27 meV per atom above another structure of this formula, a measured one (COD 1530090) in space group Pnma."]}, "run_times": {"this_property": ["r²SCAN DFPT Γ-point phonons, permittivity and Born charges with their ground state (5 atoms, 108 k-points, further k-points of its own for the field's response): 17 s on 4 vCPUs (Intel Xeon).", "r²SCAN single point with band energies, 2 runs (5 atoms, 108 k-points, bands at 49 k-points): 6 s each on 4 vCPUs (Intel Xeon).", "Together these used 1.9 vCPU-minutes."]}}